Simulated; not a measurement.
{"formula": "C16H6AuCuF10N2", "space_group": "P1", "property": "electric field gradients and quadrupole couplings", "method": {"name": "r²SCAN+rVV10", "program": "dft", "known_error": "These runs use's own PAW data, which differ from the ground state's."}, "notes": ["The gradients are for atoms at rest. Vzz is the tensor's principal value of largest size. A coupling is the size of eQVzz/h, for the isotope's tabulated quadrupole moment Q (Stone, IAEA, INDC(NDS)-0833, 2021). A site's number counts its element's sites in the structure's order.", "Spin–orbit coupling is left out, which can move the gradients at and beside Au. In our tests it moved some heavy elements' by next to nothing, and Bi's in Bi₂Se₃ by over half.", "Our tests had no ²H, and no ¹⁴N in a molecule. Where water or a CH₃, NH₃ or NH₄ group turns, a measured coupling is an average, and can be far smaller.", "The remaining notes are on the crystal's structure and ground state.", "r²SCAN+rVV10 puts Cu's and Ag's filled d levels too high, so such a compound's gap is typically 0.6 to 1.1 eV too narrow, and can close."], "caution": "Some of these results are doubtful; see the notes after them.", "values": {"sites": {"Cu": {"Vzz_1e21_V_per_m2": -10.8, "asymmetry": 0.57, "isotope": "63Cu", "quadrupole_coupling_size_MHz": 57.5, "highest_NQR_line_MHz": 30.2}, "Au": {"Vzz_1e21_V_per_m2": -92.0, "asymmetry": 0.06, "Vzz_axis": "towards a neighbouring C", "isotope": "197Au", "quadrupole_coupling_size_MHz": 1217, "highest_NQR_line_MHz": 609}, "C1": {"Vzz_1e21_V_per_m2": -4.49, "asymmetry": 0.1}, "C2": {"Vzz_1e21_V_per_m2": 2.31, "asymmetry": 0.1}, "C3": {"Vzz_1e21_V_per_m2": 4.2, "asymmetry": 0.54}, "C4": {"Vzz_1e21_V_per_m2": 4.38, "asymmetry": 0.46}, "C5": {"Vzz_1e21_V_per_m2": 4.25, "asymmetry": 0.48}, "C6": {"Vzz_1e21_V_per_m2": 4.16, "asymmetry": 0.74}, "C7": {"Vzz_1e21_V_per_m2": 3.92, "asymmetry": 0.84}, "C8": {"Vzz_1e21_V_per_m2": 2.89, "asymmetry": 0.59}, "C9": {"Vzz_1e21_V_per_m2": 2.95, "asymmetry": 0.62}, "C10": {"Vzz_1e21_V_per_m2": 4.18, "asymmetry": 0.75}, "C11": {"Vzz_1e21_V_per_m2": 3.93, "asymmetry": 0.84}, "C12": {"Vzz_1e21_V_per_m2": 4.42, "asymmetry": 0.45}, "C13": {"Vzz_1e21_V_per_m2": 4.27, "asymmetry": 0.47}, "C14": {"Vzz_1e21_V_per_m2": 2.34, "asymmetry": 0.1}, "C15": {"Vzz_1e21_V_per_m2": 4.22, "asymmetry": 0.52}, "C16": {"Vzz_1e21_V_per_m2": -4.49, "asymmetry": 0.09}, "N1": {"Vzz_1e21_V_per_m2": -4.57, "asymmetry": 0.05, "isotope": "14N", "quadrupole_coupling_size_MHz": 2.26, "highest_NQR_line_MHz": 1.72}, "N2": {"Vzz_1e21_V_per_m2": -4.57, "asymmetry": 0.04, "isotope": "14N", "quadrupole_coupling_size_MHz": 2.26, "highest_NQR_line_MHz": 1.72}, "H1": {"Vzz_1e21_V_per_m2": 2.62, "asymmetry": 0.05, "isotope": "2H", "quadrupole_coupling_size_MHz": 0.181, "highest_NQR_line_MHz": 0.138}, "H2": {"Vzz_1e21_V_per_m2": 2.65, "asymmetry": 0.05, "isotope": "2H", "quadrupole_coupling_size_MHz": 0.183, "highest_NQR_line_MHz": 0.14}, "H3": {"Vzz_1e21_V_per_m2": 2.55, "asymmetry": 0.04, "isotope": "2H", "quadrupole_coupling_size_MHz": 0.176, "highest_NQR_line_MHz": 0.134}, "H4": {"Vzz_1e21_V_per_m2": 2.65, "asymmetry": 0.05, "isotope": "2H", "quadrupole_coupling_size_MHz": 0.183, "highest_NQR_line_MHz": 0.14}, "H5": {"Vzz_1e21_V_per_m2": 2.56, "asymmetry": 0.04, "isotope": "2H", "quadrupole_coupling_size_MHz": 0.177, "highest_NQR_line_MHz": 0.134}, "H6": {"Vzz_1e21_V_per_m2": 2.62, "asymmetry": 0.05, "isotope": "2H", "quadrupole_coupling_size_MHz": 0.181, "highest_NQR_line_MHz": 0.138}, "F1": {"Vzz_1e21_V_per_m2": 28.7, "asymmetry": 0.12}, "F2": {"Vzz_1e21_V_per_m2": 28.5, "asymmetry": 0.13}, "F3": {"Vzz_1e21_V_per_m2": 28.5, "asymmetry": 0.12}, "F4": {"Vzz_1e21_V_per_m2": 27.5, "asymmetry": 0.18}, "F5": {"Vzz_1e21_V_per_m2": 27.4, "asymmetry": 0.17}, "F6": {"Vzz_1e21_V_per_m2": 27.5, "asymmetry": 0.18}, "F7": {"Vzz_1e21_V_per_m2": 27.4, "asymmetry": 0.17}, "F8": {"Vzz_1e21_V_per_m2": 28.5, "asymmetry": 0.13}, "F9": {"Vzz_1e21_V_per_m2": 28.5, "asymmetry": 0.12}, "F10": {"Vzz_1e21_V_per_m2": 28.7, "asymmetry": 0.12}}}, "structure": {"cell": {"a": 6.357, "b": 7.461, "c": 8.744, "alpha": 83.52, "beta": 88.26, "gamma": 78.82}, "sites": [["Cu", "1a", 0.0013, -0.0016, 0.0004], ["Au", "1a", 0.4398, 0.9968, 0.9951], ["C", "1a", 0.0936, 0.6344, 0.8821], ["C", "1a", 0.1389, 0.4686, 0.8087], ["C", "1a", 0.1689, 0.1076, 0.5111], ["C", "1a", 0.2042, 0.9322, 0.4661], ["C", "1a", 0.2077, 0.2523, 0.4067], ["C", "1a", 0.2828, 0.2174, 0.2608], ["C", "1a", 0.2759, 0.9053, 0.3176], ["C", "1a", 0.32, 0.0444, 0.2096], ["C", "1a", 0.5655, 0.949, 0.7821], ["C", "1a", 0.6041, 0.7772, 0.729], ["C", "1a", 0.6134, 0.0891, 0.6769], ["C", "1a", 0.6871, 0.0646, 0.5283], ["C", "1a", 0.6817, 0.7445, 0.5829], ["C", "1a", 0.7397, 0.525, 0.1753], ["C", "1a", 0.7221, 0.8905, 0.4808], ["C", "1a", 0.8069, 0.3574, 0.1062], ["N", "1a", 0.0547, 0.7695, 0.9383], ["N", "1a", 0.8692, 0.2217, 0.0541], ["H", "1a", -0.0103, 0.4359, 0.7712], ["H", "1a", 0.2427, 0.4875, 0.7091], ["H", "1a", 0.2212, 0.3544, 0.8881], ["H", "1a", 0.6292, 0.5034, 0.2702], ["H", "1a", 0.6586, 0.6343, 0.0912], ["H", "1a", 0.88, 0.5666, 0.2192], ["F", "1a", 0.0958, 0.1386, 0.6524], ["F", "1a", 0.173, 0.4224, 0.4495], ["F", "1a", 0.17, 0.7905, 0.566], ["F", "1a", 0.303, 0.7315, 0.2808], ["F", "1a", 0.3157, 0.365, 0.1643], ["F", "1a", 0.5855, 0.2622, 0.7157], ["F", "1a", 0.5663, 0.6284, 0.822], ["F", "1a", 0.7153, 0.5755, 0.5376], ["F", "1a", 0.7219, 0.2078, 0.4302], ["F", "1a", 0.7954, 0.8621, 0.339]], "relaxed_in": "r²SCAN+rVV10", "starting_structure": "a measured one from the Crystallography Open Database"}, "ground_state": {"method": "r²SCAN+rVV10", "program": "dft", "energy_above_hull_meV_per_atom": 397, "magnetic_order": "none"}, "notes_on_the_results": {"notes": ["By Löwdin's projections in the DFT code, Au's d orbitals hold 9.57 electrons, and dxy + dx²−y² − (dxz + dyz)/2 − dz² is +0.34, with z along the axis of Vzz. These counts move charge from anions to cations, so they compare only between sites with like neighbours, and to about 0.03 electron. A positive imbalance makes Vzz more positive, but uneven p orbitals, which aren't counted, often outweigh it.", "The gradient at Au is less sure than the known error says. Those of linear gold(I) were 11 to 38% too small, and those of square-planar gold(III) up to 1.9 mm/s off, most of all where the measured one is near zero.", "Where the asymmetry is near 1, Vzz's sign and axis say little.", "The remaining notes are on the crystal's structure and ground state.", "Its volume ends 8% smaller than in the measured structure from which it began. The calculation leaves out thermal and zero-point expansion."]}, "run_times": {"this_property": ["r²SCAN+rVV10 single point with electric field gradients (36 atoms, 100 k-points): 2.9 min on 4 vCPUs (Intel Xeon).", "r²SCAN+rVV10 single point (36 atoms, 100 k-points): 80 s on 16 vCPUs (Intel Xeon).", "Together these used 33 vCPU-minutes."]}}